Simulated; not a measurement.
{"formula": "Ba2BiAt", "space_group": "R-3m", "property": "refractive index and optical absorption", "method": {"name": "r²SCAN with spin–orbit coupling, by independent particles, with the shift that would give HSE06's gap without the coupling, and without excitons, local fields or phonons", "program": "dft", "known_error": "In our tests it missed 15 measured gaps of compounds of Tl, Pb or Bi by 0.4 eV on average, mostly too low, and eight refractive indices were 4% too high."}, "notes": ["Each transition is smeared by 0.1 eV, which limits how well an onset is placed.", "The remaining notes are on the crystal's structure and ground state.", "Nearly all the compounds of At from which the hull is built are copies of like elements' compounds, so a missing competing phase is likelier than usual.", "Spin–orbit coupling, left out unless a result names it, is strong in At. In our r²SCAN tests it raised four astatides' formation energies by 0.2 eV per At atom, lowered KAtF₄'s by as much, and narrowed the astatides' gaps by up to 0.9 eV.", "The ground state's two gaps alone don't show whether spin–orbit coupling has inverted the bands.", "Without spin–orbit coupling, the gap in r²SCAN+rVV10 of a compound of Pb, Bi or Po can be far wider than the real one, as it is in PbTe and Bi₂Te₃.", "With spin–orbit coupling a gap in r²SCAN+rVV10 is usually too narrow, unless the bands are inverted, so it needn't be nearer the real one than the gap without."], "values": {"refractive_index_at_long_wavelengths": 2.72, "electronic_permittivity": 7.37, "refractive_index_at_589_nm": 2.82, "refractive_index_at_589_nm_by_polarisation": {"across c": 2.7, "along c": 3.06}, "birefringence_at_long_wavelengths": 0.041, "birefringence_at_589_nm": 0.353, "abbe_number": null, "onset_of_direct_absorption_at_1_per_μm_eV": 1.19, "onset_above_band_gap_eV": 0.22, "onset_of_direct_absorption_at_10_per_μm_eV": 1.74, "direct_absorption_at_589_nm_per_μm": 17, "efficiency_of_an_ideal_solar_cell_0.5_μm_thick_by_direct_absorption_percent": 24.5}, "structure": {"cell": {"a": 5.129, "c": 25.035}, "sites": [["Ba", "6c", 0, 0, 0.261], ["Bi", "3a", 0, 0, 0], ["At", "3b", 0, 0, 0.5]], "relaxed_in": "r²SCAN+rVV10", "starting_structure": "a guess, made by putting other elements into another crystal's structure, with its cell estimated from like compounds, by learned potentials and a fit to DFT's volumes"}, "ground_state": {"method": "r²SCAN+rVV10", "program": "dft", "energy_above_hull_meV_per_atom": 0, "magnetic_order": "none"}, "notes_on_the_results": {"notes": ["Every transition is moved up by 0.28 eV, which without the coupling would make the least direct gap 1.54 eV, as in HSE06. The coupling narrows r²SCAN's least direct gap by 0.35 eV, to 0.91 eV, which the shift makes 1.19 eV. It narrows r²SCAN's band gap by 0.48 eV, and the same change turns the 1.44 eV in HSE06 into 0.96 eV.", "All polarisations reach 1 per μm together, at 1.19 eV.", "Up to 8 eV, the mean ε₂, smoothed by 0.1 eV, has a peak of 7.1 at 4.5 eV.", "Light of 589 nm lies above the direct gap, so the index there is the real part of a complex one, which we haven't tested and which can change fast with the wavelength. The mean index doesn't rise from 656 nm to 486, where it is 3.06 and 2.76, so it has no Abbe number.", "Sunlight (AM1.5G) offers 50.4 mA/cm² above the band gap of 0.96 eV, of which a film 500 nm thick on a mirror, with no reflection at its front, absorbs 39.9 by direct transitions. With only the radiative loss of a perfect absorber with that gap, a film's efficiency would be 24.5%.", "Without the coupling, by the same functional and shift, absorption would reach 1 per μm at 1.54 eV, which is 0.10 eV above its band gap of 1.44 eV; the spread between polarisations would be 0.13 eV; at 589 nm the absorption would be 13 per μm and the index 3.09; a film's efficiency would be 28.4%."]}, "run_times": {"this_property": ["r²SCAN single point, 2 runs (4 atoms): 3 s (49 k-points) and 7 s (242 k-points) on 4 vCPUs (AMD EPYC).", "r²SCAN single point with band energies, 2 runs (4 atoms, 49 k-points): 4 s (bands at 8 k-points) and 5 s (bands at 36 k-points) on 4 vCPUs (AMD EPYC).", "HSE06 single point with band energies (4 atoms, 108 k-points, bands at 2 k-points): 25 s on 16 vCPUs (AMD EPYC).", "r²SCAN+SOC single point with band energies (4 atoms, 49 k-points, with a search for the band edges over many further k-points): 32 s on 16 vCPUs (AMD EPYC).", "r²SCAN+SOC single point with independent-particle optics (4 atoms, 108 k-points, 6,912-point k-mesh for the optics, 84 empty bands): 19 min on 16 vCPUs (AMD EPYC).", "r²SCAN single point with independent-particle optics (4 atoms, 108 k-points, 6,912-point k-mesh for the optics, 42 empty bands): 83 s on 16 vCPUs (AMD EPYC).", "r²SCAN single point with independent-particle optics (4 atoms, 108 k-points, 42 empty bands, k·p interpolation between the k-points): 3.0 min on 4 vCPUs (AMD EPYC).", "Together these used 5.8 vCPU-hours."]}}